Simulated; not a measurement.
{"formula": "Ag2SeF6", "space_group": "C2/m", "property": "band gap", "method": {"name": "HSE06, without phonons or spin–orbit coupling, but for the values that name the coupling", "program": "dft", "known_error": "In our tests on 80 compounds of Cu or Ag, HSE06 missed the measured gap by 0.35 eV on average, and was usually too narrow."}, "notes": ["Coordinates of k are in the reciprocal axes of the conventional cell."], "structure": {"cell": {"a": 6.747, "b": 7.323, "c": 5.803, "beta": 113.77}, "sites": [["Ag", "4i", 0.3525, 0, 0.6293], ["Se", "2a", 0, 0, 0], ["F", "4i", 0.2938, 0, 0.0199], ["F", "8j", 0.0867, 0.1786, 0.2724]], "relaxed_in": "r²SCAN", "starting_structure": "a calculated one from the Alexandria database"}, "values": {"band_gap_eV": 3.91, "gap_type": "indirect", "valence_top_at": "zone-boundary point k = (1, 0, −0.5)", "conduction_bottom_at": "zone-boundary point k = (0, 0, 0.5)", "least_direct_gap_eV": 4.55, "least_direct_gap_at": "zone-boundary point k = (0, 0, 0.5)", "band_gap_with_spin_orbit_eV": 3.87}, "ground_state": {"method": "r²SCAN", "program": "dft", "energy_above_hull_meV_per_atom": 56, "band_gap_eV": 2.74, "magnetic_order": "none"}, "notes_on_the_results": {"notes": ["The gap with spin–orbit coupling is HSE06's, less the 0.04 eV that the coupling takes from the gap in r²SCAN on this structure."]}, "run_times": {"this_property": ["HSE06 single point with band energies (9 atoms, 100 k-points, bands at 4 k-points): 22 s on 16 vCPUs (AMD EPYC).", "r²SCAN+SOC single point with band energies (9 atoms, 100 k-points, with a search for the band edges over many further k-points): 10 s on 16 vCPUs (AMD EPYC).", "Together these used 8.5 vCPU-minutes.", "Of these, the runs added for a study of the band edges with spin–orbit coupling (methods run: r²SCAN+SOC) used 2.7 vCPU-minutes.", "A calculation may also rest on runs that weren't added for it."]}}